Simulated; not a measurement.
{"formula": "Y4OsCl4", "space_group": "C2/c", "property": "effective masses", "method": {"name": "r²SCAN+rVV10 without spin–orbit coupling or phonons, as the bare bands' conductivity masses, averaged over each edge's carriers at 300 K", "program": "The DFT code and BoltzTraP2 26.3.1", "known_error": "We have no test on the edges of a gap that may lie between d levels, whose masses depend strongly on the functional."}, "notes": ["A carrier's mass is the harmonic mean over directions.", "The distance to the next band is the least at one k-point, among the states within 0.1 eV of the edge.", "Spin–orbit coupling on its heavy atoms can change the masses markedly.", "Coordinates of k are in the reciprocal axes of the conventional cell.", "The remaining notes are on the crystal's structure and ground state.", "With spin–orbit coupling a gap in r²SCAN+rVV10 is usually too narrow, so it needn't be nearer the real one than the gap without."], "caution": "Some of these results are doubtful; see the notes after them.", "structure": {"cell": {"a": 12.072, "b": 11.901, "c": 6.491, "beta": 90.37}, "sites": [["Y", "8f", 0.0771, 0.1842, 0.4873], ["Y", "8f", 0.1821, 0.0773, 0.0089], ["Os", "4e", 0, 0.9927, 0.25], ["Cl", "8f", 0.1206, 0.3035, 0.1014], ["Cl", "8f", 0.1958, 0.3844, 0.6014]], "relaxed_in": "r²SCAN+rVV10", "starting_structure": "a calculated one from the Open Quantum Materials Database"}, "values": {"electron_mass_mₑ": 3.0, "electron_masses_by_direction_mₑ": {"at 8° from the normal to the ab plane": 1.5, "at 8° from a": 4.8, "along b": 7.6}, "electron_density_of_states_mass_mₑ": 6.1, "effective_density_of_conduction_states_at_300_K_per_cm3": 3.8e+20, "conduction_bottom_at": "Γ", "distance_to_the_next_conduction_band_eV": 0.0, "hole_mass_mₑ": 1.9, "hole_masses_by_direction_mₑ": {"along c": 0.76, "along b": 8.4, "along a": 8.6}, "hole_density_of_states_mass_mₑ": 4.8, "effective_density_of_valence_states_at_300_K_per_cm3": 2.6e+20, "valence_top_at": "zone-boundary point k = (1, 0, 0)", "distance_to_the_next_valence_band_eV": 0.02}, "ground_state": {"method": "r²SCAN+rVV10", "program": "dft", "energy_above_hull_meV_per_atom": 0, "magnetic_order": "none"}, "notes_on_the_results": {"notes": ["HSE06 puts the conduction bottom near k = (0.33, 0, −0.02), so the electrons' masses may differ from these.", "The remaining notes are on the crystal's structure and ground state.", "At its size, the gap in r²SCAN+rVV10 is typically 20 to 40% too narrow, by our tests, and can be under half the real one."]}, "run_times": {"this_property": ["r²SCAN+rVV10 single point with band energies, 6 runs (18 atoms, 48 k-points): from 19 s (bands at 1 k-point) to 56 s (bands at 320 k-points) on 16 vCPUs (Intel Xeon), summing to 3.8 min.", "BoltzTraP2, band interpolation and Boltzmann transport (18 atoms, 9 bands, 527 irreducible k-points): 5 s on 4 vCPUs (AMD EPYC).", "Together these used 61 vCPU-minutes."]}}